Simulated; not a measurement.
{"formula": "ScRu2Al", "space_group": "P4/mmm", "property": "surface energy and work function", "of": {"face": "(1 0 0)", "terminations": ["RuAl, with ScRu at 2.17 Å beneath it as cut", "ScRu, with RuAl at 2.17 Å beneath it as cut"]}, "method": {"name": "r²SCAN on a slab", "program": "dft", "known_error": "In our r²SCAN tests, work functions were 0.2 eV too low on average and up to 0.7 (37 faces of 16 crystals), and five elements' mean surface energies within 21% of measurement; compounds' are untested."}, "notes": ["The surface stress is rough: in our test on one face of a metal, it went from 0.8 to 1.9 N/m with the mesh and the thickness.", "The cut breaks 14.7 Ru–Al (2.68 Å), 14.7 Ru–Ru (3.07 Å), 14.7 Sc–Al (3.07 Å) and 14.7 Sc–Ru (2.68 Å) bonds per nm², for the two new faces together.", "The slab's two sides differ, so its energy and stress are their means, and any pair of numbers is in the order of the terminations.", "The slab is bare and stoichiometric. A learned potential (PET-OMat) chose its cut and starting positions, from which r²SCAN relaxed it, with its middle held. A reconstruction may have been missed, and no other thickness was tried."], "caution": "The crystal's structure or ground state is in some doubt; see the notes after the results.", "values": {"mean_surface_energy_J_per_m2": 2.25, "work_function_eV": [4.71, 4.26], "mean_tensile_surface_stress_averaged_over_directions_N_per_m": 3.0, "outer_atoms_move_out_from_slab_middle_A": [{"Ru": 0.03, "Al": -0.11}, {"Sc": 0.03, "Ru": -0.11}]}, "structure": {"cell": {"a": 4.336, "c": 3.136}, "sites": [["Sc", "1a", 0, 0, 0], ["Ru", "2e", 0, 0.5, 0.5], ["Al", "1c", 0.5, 0.5, 0]], "relaxed_in": "r²SCAN", "starting_structure": "a calculated one from the Alexandria database", "slab": {"atoms": 16, "thickness_A": 17.3, "surface_cell": {"a": 3.14, "b": 4.34, "gamma": 90.0}}}, "ground_state": {"method": "r²SCAN", "program": "dft", "energy_above_hull_meV_per_atom": 8, "magnetic_order": "none"}, "notes_on_the_results": {"notes": ["The remaining notes are on the crystal's structure and ground state.", "Learned potentials relaxed some other structures of this formula and put them higher, and DFT didn't calculate them, so one may still be lower."]}, "run_times": {"this_property": ["The learned potential PET-OMat, first guess at the structure, which DFT may not use (4 atoms): 11 s on 4 vCPUs (Intel Xeon).", "The learned potential PET-OMat, screening and relaxations of candidate slabs, 3 runs (at most 112 atoms): from 29 s (1 face) to 1.7 min (13 faces) on 16 vCPUs (AMD EPYC), summing to 2.7 min.", "r²SCAN relaxation in a fixed cell, 4 runs (cell with vacuum): from 44 s (28 atoms, 49 k-points, 5 steps) to 97 s (20 atoms, 81 k-points, 6 steps) on 16 vCPUs, summing to 4.0 min.", "r²SCAN single point, 5 runs: from 17 s (8 atoms, 1,911 k-points) to 77 s (28 atoms, 121 k-points, cell with vacuum) on 16 vCPUs, summing to 3.9 min.", "r²SCAN single point, 3 runs (4 atoms): from 13 s (3,549 k-points) to 35 s (3,630 k-points) on 4 vCPUs (Intel Xeon), summing to 69 s.", "Together these used 2.9 vCPU-hours.", "These runs were for 4 cuts of its faces together."]}}